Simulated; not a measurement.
{"series": "Loss of X from AsH2X as a radical, in the gas", "what_changes": "the ligand X", "about": "These values are gathered from the members' own records, and the series may have further members that aren't given here. A pair of members is compared in the methods that have both. The methods disagree on it if two put it in opposite orders, each by more than any stated margin, and it's otherwise too close to tell if one is within that margin. Signs are counted likewise. A percentage is null where the mean size is within the margin. Agreement between methods doesn't show that they're right.", "quantities": [{"quantity": "the reaction's enthalpy at 298 K, in kJ/mol", "methods_and_checks": ["Single points, in Gaussian bases, on PBE0-D3(BJ) structures, with shared vibrational and spin–orbit terms. CCSD(T) is in a triple-zeta basis, with MP2's correction to quadruple zeta. A member may never have been made. The check that follows covers only the members that are marked as within it. On 36 measured main-group bond enthalpies (nearly all to H, halogens or alkyls, and none of them to Ga or In), ωB97M-V is off by a mean of 10 kJ/mol (3.1%), and passes the marks that were set beforehand."], "members": [{"member": "AsH3 (X = H)", "note": "It's within the check.", "ωB97M-V": 306.4, "PBE0-D3(BJ)": 300.9, "r²SCAN-D4": 303.2, "ωB97M(2)": 311.4, "CCSD(T)": 309.7}, {"member": "AsH2Me (X = Me)", "note": "It's within the check.", "ωB97M-V": 261.8, "PBE0-D3(BJ)": 260.4, "r²SCAN-D4": 243.1, "ωB97M(2)": 269.5, "CCSD(T)": 260.8}, {"member": "AsH2Et (X = Et)", "note": "It's within the check.", "ωB97M-V": 251.2, "PBE0-D3(BJ)": 248.1, "r²SCAN-D4": 231.2, "ωB97M(2)": 261.4, "CCSD(T)": 254.8}, {"member": "AsH2(nPr) (X = nPr, propyl)", "note": "It's within the check.", "ωB97M-V": 253.6, "PBE0-D3(BJ)": 250.5, "r²SCAN-D4": 233.8, "ωB97M(2)": 264.0, "CCSD(T)": 257.6}, {"member": "AsH2(iPr) (X = iPr, isopropyl)", "note": "It's within the check.", "ωB97M-V": 240.5, "PBE0-D3(BJ)": 235.0, "r²SCAN-D4": 218.6, "ωB97M(2)": 252.9, "CCSD(T)": 247.9}, {"member": "AsH2(iBu) (X = iBu, isobutyl)", "note": "It's within the check.", "ωB97M-V": 253.0, "PBE0-D3(BJ)": 249.6, "r²SCAN-D4": 232.7, "ωB97M(2)": 263.1, "CCSD(T)": 256.8}, {"member": "AsH2(tBu) (X = tBu, tert-butyl)", "note": "It's within the check.", "ωB97M-V": 234.2, "PBE0-D3(BJ)": 225.0, "r²SCAN-D4": 209.5, "ωB97M(2)": 248.1, "CCSD(T)": 244.1}, {"member": "AsH2(CF3) (X = CF3, trifluoromethyl)", "note": "It's within the check.", "ωB97M-V": 268.4, "PBE0-D3(BJ)": 253.8, "r²SCAN-D4": 246.8, "ωB97M(2)": 271.0, "CCSD(T)": 265.2}, {"member": "AsH2(vinyl) (X = vinyl, vinyl)", "ωB97M-V": 296.6, "PBE0-D3(BJ)": 293.9, "r²SCAN-D4": 276.8, "ωB97M(2)": 306.2, "CCSD(T)": 297.9}, {"member": "AsH2Ph (X = Ph)", "ωB97M-V": 304.3, "PBE0-D3(BJ)": 299.3, "r²SCAN-D4": 280.9, "ωB97M(2)": 314.5, "CCSD(T)": 305.8}, {"member": "AsH2(SiH3) (X = SiH3, silyl)", "note": "It's within the check.", "ωB97M-V": 271.5, "PBE0-D3(BJ)": 268.7, "r²SCAN-D4": 258.1, "ωB97M(2)": 276.6, "CCSD(T)": 270.5}, {"member": "AsH2(SiMe3) (X = SiMe3, trimethylsilyl)", "note": "It's within the check.", "ωB97M-V": 289.9, "PBE0-D3(BJ)": 282.6, "r²SCAN-D4": 272.5, "ωB97M(2)": 294.4, "CCSD(T)": 289.0}, {"member": "AsH2Cl (X = Cl)", "note": "It's within the check.", "ωB97M-V": 307.2, "PBE0-D3(BJ)": 309.2, "r²SCAN-D4": 305.9, "ωB97M(2)": 307.2, "CCSD(T)": 297.2}, {"member": "AsH2Br (X = Br)", "note": "It's within the check.", "ωB97M-V": 245.5, "PBE0-D3(BJ)": 258.3, "r²SCAN-D4": 255.5, "ωB97M(2)": 256.0, "CCSD(T)": 249.1}, {"member": "AsH2I (X = I)", "note": "It's within the check.", "ωB97M-V": 187.9, "PBE0-D3(BJ)": 204.9, "r²SCAN-D4": 197.9, "ωB97M(2)": 201.6, "CCSD(T)": 196.0}, {"member": "AsH2(NCO) (X = NCO, isocyanato)", "ωB97M-V": 305.7, "PBE0-D3(BJ)": 309.4, "r²SCAN-D4": 297.1, "ωB97M(2)": 315.7, "CCSD(T)": 304.5}, {"member": "AsH2(NH2) (X = NH2, amido)", "ωB97M-V": 267.2, "PBE0-D3(BJ)": 263.3, "r²SCAN-D4": 250.4, "ωB97M(2)": 275.1, "CCSD(T)": 263.9}, {"member": "AsH2(NHMe) (X = NHMe, methylamido)", "ωB97M-V": 245.5, "PBE0-D3(BJ)": 240.4, "r²SCAN-D4": 226.3, "ωB97M(2)": 256.2, "CCSD(T)": 247.9}, {"member": "AsH2(NHtBu) (X = NHtBu, tert-butylamido)", "ωB97M-V": 245.6, "PBE0-D3(BJ)": 240.6, "r²SCAN-D4": 225.6, "ωB97M(2)": 256.1, "CCSD(T)": 248.0}, {"member": "AsH2(NMe2) (X = NMe2, dimethylamido)", "ωB97M-V": 221.9, "PBE0-D3(BJ)": 215.6, "r²SCAN-D4": 200.7, "ωB97M(2)": 234.6, "CCSD(T)": 228.1}, {"member": "AsH2(NEtMe) (X = NEtMe, ethylmethylamido)", "ωB97M-V": 218.1, "PBE0-D3(BJ)": 212.2, "r²SCAN-D4": 196.9, "ωB97M(2)": 230.7, "CCSD(T)": 224.7}, {"member": "AsH2(NEt2) (X = NEt2, diethylamido)", "ωB97M-V": 214.1, "PBE0-D3(BJ)": 208.4, "r²SCAN-D4": 192.6, "ωB97M(2)": 226.9, "CCSD(T)": 221.5}, {"member": "AsH2(NiPr2) (X = NiPr2, diisopropylamido)", "ωB97M-V": 211.2, "PBE0-D3(BJ)": 204.9, "r²SCAN-D4": 186.8, "ωB97M(2)": 221.7, "CCSD(T)": 214.7}, {"member": "AsH2(hmds) (X = hmds, bis(trimethylsilyl)amido)", "ωB97M-V": 285.1, "PBE0-D3(BJ)": 279.0, "r²SCAN-D4": 259.6, "ωB97M(2)": 296.3, "CCSD(T)": 290.1}, {"member": "AsH2(OH) (X = OH, hydroxo)", "ωB97M-V": 319.3, "PBE0-D3(BJ)": 313.0, "r²SCAN-D4": 309.1, "ωB97M(2)": 326.9, "CCSD(T)": 317.2}, {"member": "AsH2(OMe) (X = OMe, methoxo)", "ωB97M-V": 271.1, "PBE0-D3(BJ)": 261.3, "r²SCAN-D4": 254.2, "ωB97M(2)": 283.3, "CCSD(T)": 278.6}, {"member": "AsH2(OEt) (X = OEt, ethoxo)", "ωB97M-V": 272.2, "PBE0-D3(BJ)": 262.3, "r²SCAN-D4": 255.3, "ωB97M(2)": 285.5, "CCSD(T)": 281.4}, {"member": "AsH2(OiPr) (X = OiPr, isopropoxo)", "ωB97M-V": 276.5, "PBE0-D3(BJ)": 267.1, "r²SCAN-D4": 258.9, "ωB97M(2)": 288.6, "CCSD(T)": 283.6}, {"member": "AsH2(OtBu) (X = OtBu, tert-butoxo)", "ωB97M-V": 270.4, "PBE0-D3(BJ)": 261.2, "r²SCAN-D4": 252.6, "ωB97M(2)": 281.9, "CCSD(T)": 277.3}, {"member": "AsH2(OSiMe3) (X = OSiMe3, trimethylsiloxo)", "ωB97M-V": 331.0, "PBE0-D3(BJ)": 321.9, "r²SCAN-D4": 311.8, "ωB97M(2)": 341.5, "CCSD(T)": 336.8}, {"member": "AsH2(SH) (X = SH, sulfanyl)", "ωB97M-V": 251.4, "PBE0-D3(BJ)": 256.0, "r²SCAN-D4": 248.1, "ωB97M(2)": 255.8, "CCSD(T)": 247.0}, {"member": "AsH2(SMe) (X = SMe, methanethiolato)", "ωB97M-V": 237.1, "PBE0-D3(BJ)": 240.2, "r²SCAN-D4": 232.0, "ωB97M(2)": 243.7, "CCSD(T)": 236.3}], "agreement": {"margin": 4.0, "all methods": {"on_each_member's_sign": {"agree": 32, "disagree": 0}, "on_each_pair's_order": {"agree": 409, "disagree": 25, "too_close_to_tell": 62}}, "PBE0-D3(BJ) against ωB97M-V": {"on_each_member's_sign": {"agree": 32, "disagree": 0}, "on_each_pair's_order": {"agree": 437, "disagree": 5, "too_close_to_tell": 54}, "mean_difference": -3.7, "mean_absolute_difference_as_percent_of_the_mean_size": 2.4, "mean_absolute_difference_in_changes_between_members_as_percent_of_their_mean_size": 16.8}, "r²SCAN-D4 against ωB97M-V": {"on_each_member's_sign": {"agree": 32, "disagree": 0}, "on_each_pair's_order": {"agree": 432, "disagree": 12, "too_close_to_tell": 52}, "mean_difference": -15.3, "mean_absolute_difference_as_percent_of_the_mean_size": 6.3, "mean_absolute_difference_in_changes_between_members_as_percent_of_their_mean_size": 24.2}, "ωB97M(2) against ωB97M-V": {"on_each_member's_sign": {"agree": 32, "disagree": 0}, "on_each_pair's_order": {"agree": 451, "disagree": 0, "too_close_to_tell": 45}, "mean_difference": 9.47, "mean_absolute_difference_as_percent_of_the_mean_size": 3.6, "mean_absolute_difference_in_changes_between_members_as_percent_of_their_mean_size": 9.6}, "CCSD(T) against ωB97M-V": {"on_each_member's_sign": {"agree": 32, "disagree": 0}, "on_each_pair's_order": {"agree": 446, "disagree": 0, "too_close_to_tell": 50}, "mean_difference": 2.77, "mean_absolute_difference_as_percent_of_the_mean_size": 1.7, "mean_absolute_difference_in_changes_between_members_as_percent_of_their_mean_size": 13.3}}}, {"quantity": "the length of the bond that breaks, in Å", "methods_and_checks": ["Relaxed in PBE0-D3(BJ), in the DFT code. On 33 measured gas-phase bond lengths, PBE0-D3(BJ) is off by a mean of 0.009 Å (0.5%), and passes the marks that were set beforehand."], "members": [{"member": "AsH3 (X = H)", "PBE0-D3(BJ)": 1.518}, {"member": "AsH2Me (X = Me)", "PBE0-D3(BJ)": 1.971}, {"member": "AsH2Et (X = Et)", "PBE0-D3(BJ)": 1.975}, {"member": "AsH2(nPr) (X = nPr, propyl)", "PBE0-D3(BJ)": 1.973}, {"member": "AsH2(iPr) (X = iPr, isopropyl)", "PBE0-D3(BJ)": 1.986}, {"member": "AsH2(iBu) (X = iBu, isobutyl)", "PBE0-D3(BJ)": 1.98}, {"member": "AsH2(tBu) (X = tBu, tert-butyl)", "PBE0-D3(BJ)": 1.999}, {"member": "AsH2(CF3) (X = CF3, trifluoromethyl)", "PBE0-D3(BJ)": 2.006}, {"member": "AsH2(vinyl) (X = vinyl, vinyl)", "PBE0-D3(BJ)": 1.943}, {"member": "AsH2Ph (X = Ph)", "PBE0-D3(BJ)": 1.954}, {"member": "AsH2(SiH3) (X = SiH3, silyl)", "PBE0-D3(BJ)": 2.365}, {"member": "AsH2(SiMe3) (X = SiMe3, trimethylsilyl)", "PBE0-D3(BJ)": 2.375}, {"member": "AsH2Cl (X = Cl)", "PBE0-D3(BJ)": 2.188}, {"member": "AsH2Br (X = Br)", "PBE0-D3(BJ)": 2.345}, {"member": "AsH2I (X = I)", "PBE0-D3(BJ)": 2.555}, {"member": "AsH2(NCO) (X = NCO, isocyanato)", "PBE0-D3(BJ)": 1.851}, {"member": "AsH2(NH2) (X = NH2, amido)", "PBE0-D3(BJ)": 1.856}, {"member": "AsH2(NHMe) (X = NHMe, methylamido)", "PBE0-D3(BJ)": 1.844}, {"member": "AsH2(NHtBu) (X = NHtBu, tert-butylamido)", "PBE0-D3(BJ)": 1.843}, {"member": "AsH2(NMe2) (X = NMe2, dimethylamido)", "PBE0-D3(BJ)": 1.851}, {"member": "AsH2(NEtMe) (X = NEtMe, ethylmethylamido)", "PBE0-D3(BJ)": 1.846}, {"member": "AsH2(NEt2) (X = NEt2, diethylamido)", "PBE0-D3(BJ)": 1.851}, {"member": "AsH2(NiPr2) (X = NiPr2, diisopropylamido)", "PBE0-D3(BJ)": 1.841}, {"member": "AsH2(hmds) (X = hmds, bis(trimethylsilyl)amido)", "PBE0-D3(BJ)": 1.86}, {"member": "AsH2(OH) (X = OH, hydroxo)", "PBE0-D3(BJ)": 1.796}, {"member": "AsH2(OMe) (X = OMe, methoxo)", "PBE0-D3(BJ)": 1.784}, {"member": "AsH2(OEt) (X = OEt, ethoxo)", "PBE0-D3(BJ)": 1.783}, {"member": "AsH2(OiPr) (X = OiPr, isopropoxo)", "PBE0-D3(BJ)": 1.781}, {"member": "AsH2(OtBu) (X = OtBu, tert-butoxo)", "PBE0-D3(BJ)": 1.782}, {"member": "AsH2(OSiMe3) (X = OSiMe3, trimethylsiloxo)", "PBE0-D3(BJ)": 1.78}, {"member": "AsH2(SH) (X = SH, sulfanyl)", "PBE0-D3(BJ)": 2.244}, {"member": "AsH2(SMe) (X = SMe, methanethiolato)", "PBE0-D3(BJ)": 2.226}]}]}